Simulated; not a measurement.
{"formula": "La2Cu2O2SeS", "space_group": "P4mm", "property": "band gap", "method": {"name": "HSE06, without phonons or spin–orbit coupling, but for the values that name the coupling", "program": "dft", "known_error": "In our tests on 80 compounds of Cu or Ag, HSE06 missed the measured gap by 0.35 eV on average, and was usually too narrow."}, "notes": ["The remaining notes are on the crystal's structure and ground state.", "r²SCAN binds monovalent Cu in oxides too weakly against divalent Cu and the metal, by about 0.1 eV for each Cu atom in our test against measurement. So it makes Cu₂O unstable against CuO and Cu, though the real one is stable."], "structure": {"cell": {"a": 4.017, "c": 8.691}, "sites": [["La", "1a", 0, 0, 0], ["La", "1b", 0.5, 0.5, 0.2883], ["Cu", "2c", 0.5, 0, 0.6621], ["O", "2c", 0.5, 0, 0.1439], ["Se", "1a", 0, 0, 0.485], ["S", "1b", 0.5, 0.5, 0.8097]], "relaxed_in": "r²SCAN", "starting_structure": "a calculated one from the Materials Project"}, "values": {"band_gap_eV": 2.79, "gap_type": "direct", "valence_top_at": "Γ", "conduction_bottom_at": "Γ", "least_direct_gap_eV": 2.79, "band_gap_with_spin_orbit_eV": 2.76}, "ground_state": {"method": "r²SCAN", "program": "dft", "energy_above_hull_meV_per_atom": 1, "band_gap_eV": 1.88, "magnetic_order": "none"}, "notes_on_the_results": {"notes": ["The gap with spin–orbit coupling is HSE06's, less the 0.03 eV that the coupling takes from the gap in r²SCAN on this structure."]}, "run_times": {"this_property": ["HSE06 single point (8 atoms, 64 k-points): 11 s on 16 vCPUs (AMD EPYC).", "r²SCAN+SOC single point with band energies (8 atoms, 64 k-points, with a search for the band edges over many further k-points): 21 s on 16 vCPUs (AMD EPYC).", "Together these used 8.5 vCPU-minutes.", "Of these, the runs added for a study of the band edges with spin–orbit coupling (methods run: r²SCAN+SOC) used 5.6 vCPU-minutes.", "A calculation may also rest on runs that weren't added for it."]}}